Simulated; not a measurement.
{"formula": "CaIn2O4", "space_group": "Pnma", "property": "infrared spectrum", "method": {"name": "r²SCAN, from the harmonic vibrations at Γ and the Born charges", "program": "dft", "known_error": "In our tests of r²SCAN on 200 measured infrared and Raman lines of 41 crystals, half of the frequencies were within 1.6% and nine in ten within 7%, soft ones worst, but no intensity was compared with a measurement."}, "notes": ["By symmetry, the optical modes are 14Ag + 7B1g + 14B2g + 7B3g, seen in Raman spectra alone; 13B1u + 6B2u + 13B3u, seen in infrared spectra alone; and 7Au, seen in neither.", "Only a few kinds of bond are examined in naming a mode's motion, so it may also stretch others.", "The lines are at their harmonic, transverse frequencies. Stability away from Γ wasn't calculated. Intensities are areas, averaged over directions and for a mole of the formula as it's written. A relative one has the largest as 100, and is null where symmetry forbids the line. Brackets give the direction of the field that is absorbed. Only the main shares of the kinetic energy are given.", "The remaining notes are on the crystal's structure and ground state.", "The gap in r²SCAN is typically 20 to 30% too narrow, by our tests."], "structure": {"cell": {"a": 9.659, "b": 3.22, "c": 11.322}, "sites": [["Ca", "4c", 0.2446, 0.25, 0.1522], ["In", "4c", 0.0692, 0.25, 0.3867], ["In", "4c", 0.0837, 0.25, 0.8943], ["O", "4c", 0.0874, 0.25, 0.5747], ["O", "4c", 0.2935, 0.25, 0.8226], ["O", "4c", 0.3742, 0.25, 0.5267], ["O", "4c", 0.4738, 0.25, 0.2827]], "relaxed_in": "r²SCAN", "starting_structure": "a calculated one from the Open Quantum Materials Database"}, "values": {"infrared_active_lines": 32, "strongest_line_cm-1": 300, "its_intensity_km_per_mol": 946, "total_intensity_km_per_mol": 4709, "highest_polar_longitudinal_frequency_cm-1": 660, "lines": [{"frequency_cm-1": 63, "symmetry": "B3u (∥ a)", "relative_intensity": 9, "raman_active": false, "kinetic_energy": "In 56%, O 37%"}, {"frequency_cm-1": 71, "symmetry": "Au", "relative_intensity": null, "raman_active": false, "kinetic_energy": "In 86%"}, {"frequency_cm-1": 76, "symmetry": "Ag", "relative_intensity": null, "raman_active": true, "kinetic_energy": "In 75%, O 22%"}, {"frequency_cm-1": 84, "symmetry": "Au", "relative_intensity": null, "raman_active": false, "kinetic_energy": "In 81%, O 15%"}, {"frequency_cm-1": 88, "symmetry": "B1u (∥ c)", "relative_intensity": 0, "raman_active": false, "kinetic_energy": "In 73%"}, {"frequency_cm-1": 91, "symmetry": "B1g", "relative_intensity": null, "raman_active": true, "kinetic_energy": "In 84%"}, {"frequency_cm-1": 93, "symmetry": "B2u (∥ b)", "relative_intensity": 0, "raman_active": false, "kinetic_energy": "In 85%"}, {"frequency_cm-1": 102, "symmetry": "B3g", "relative_intensity": null, "raman_active": true, "kinetic_energy": "In 93%"}, {"frequency_cm-1": 116, "symmetry": "B1g", "relative_intensity": null, "raman_active": true, "kinetic_energy": "In 66%, Ca 30%"}, {"frequency_cm-1": 118, "symmetry": "B3g", "relative_intensity": null, "raman_active": true, "kinetic_energy": "In 80%"}, {"frequency_cm-1": 118, "symmetry": "B2g", "relative_intensity": null, "raman_active": true, "kinetic_energy": "In 76%, Ca 16%"}, {"frequency_cm-1": 119, "symmetry": "B3u (∥ a)", "relative_intensity": 4, "raman_active": false, "kinetic_energy": "In 67%, Ca 18%"}, {"frequency_cm-1": 129, "symmetry": "Ag", "relative_intensity": null, "raman_active": true, "kinetic_energy": "Ca 54%, O 29%, In 17%"}, {"frequency_cm-1": 129, "symmetry": "B1u (∥ c)", "relative_intensity": 0, "raman_active": false, "kinetic_energy": "In 72%, Ca 17%"}, {"frequency_cm-1": 130, "symmetry": "Au", "relative_intensity": null, "raman_active": false, "kinetic_energy": "Ca 88%"}, {"frequency_cm-1": 132, "symmetry": "B3g", "relative_intensity": null, "raman_active": true, "kinetic_energy": "Ca 86%"}, {"frequency_cm-1": 136, "symmetry": "B2g", "relative_intensity": null, "raman_active": true, "kinetic_energy": "In 80%"}, {"frequency_cm-1": 137, "symmetry": "B1g", "relative_intensity": null, "raman_active": true, "kinetic_energy": "Ca 62%, In 33%"}, {"frequency_cm-1": 139, "symmetry": "B2u (∥ b)", "relative_intensity": 2, "raman_active": false, "kinetic_energy": "Ca 77%, In 21%"}, {"frequency_cm-1": 152, "symmetry": "Ag", "relative_intensity": null, "raman_active": true, "kinetic_energy": "In 45%, Ca 37%, O 17%"}, {"frequency_cm-1": 157, "symmetry": "B3u (∥ a)", "relative_intensity": 33, "raman_active": false, "kinetic_energy": "O 40%, In 35%, Ca 25%"}, {"frequency_cm-1": 157, "symmetry": "B1u (∥ c)", "relative_intensity": 4, "raman_active": false, "kinetic_energy": "In 76%, O 20%"}, {"frequency_cm-1": 166, "symmetry": "B2g", "relative_intensity": null, "raman_active": true, "kinetic_energy": "O 74%"}, {"frequency_cm-1": 171, "symmetry": "Ag", "relative_intensity": null, "raman_active": true, "kinetic_energy": "In 62%, O 28%"}, {"frequency_cm-1": 176, "symmetry": "B3u (∥ a)", "relative_intensity": 0, "raman_active": false, "kinetic_energy": "In 74%"}, {"frequency_cm-1": 196, "symmetry": "B2g", "relative_intensity": null, "raman_active": true, "kinetic_energy": "In 72%, O 17%"}, {"frequency_cm-1": 198, "symmetry": "Ag", "relative_intensity": null, "raman_active": true, "kinetic_energy": "In 97%"}, {"frequency_cm-1": 210, "symmetry": "B1u (∥ c)", "relative_intensity": 11, "raman_active": false, "kinetic_energy": "O 52%, Ca 32%, In 16%"}, {"frequency_cm-1": 234, "symmetry": "B2g", "relative_intensity": null, "raman_active": true, "kinetic_energy": "In 59%, Ca 24%, O 17%"}, {"frequency_cm-1": 237, "symmetry": "B1u (∥ c)", "relative_intensity": 15, "raman_active": false, "kinetic_energy": "Ca 57%, O 36%"}, {"frequency_cm-1": 241, "symmetry": "B2g", "relative_intensity": null, "raman_active": true, "kinetic_energy": "Ca 63%, In 30%"}, {"frequency_cm-1": 248, "symmetry": "B2g", "relative_intensity": null, "raman_active": true, "kinetic_energy": "Ca 49%, In 44%"}, {"frequency_cm-1": 250, "symmetry": "B3u (∥ a)", "relative_intensity": 2, "raman_active": false, "kinetic_energy": "Ca 61%, In 24%, O 15%"}, {"frequency_cm-1": 254, "symmetry": "Ag", "relative_intensity": null, "raman_active": true, "kinetic_energy": "O 40%, Ca 39%, In 21%"}, {"frequency_cm-1": 255, "symmetry": "B3u (∥ a)", "relative_intensity": 0, "raman_active": false, "kinetic_energy": "Ca 56%, O 27%, In 17%"}, {"frequency_cm-1": 255, "symmetry": "B1u (∥ c)", "relative_intensity": 0, "raman_active": false, "kinetic_energy": "Ca 59%, O 22%, In 19%"}, {"frequency_cm-1": 274, "symmetry": "B2u (∥ b)", "relative_intensity": 5, "raman_active": false, "kinetic_energy": "O 95%", "motion": "stretches In–O"}, {"frequency_cm-1": 276, "symmetry": "Au", "relative_intensity": null, "raman_active": false, "kinetic_energy": "O 92%", "motion": "stretches In–O"}, {"frequency_cm-1": 282, "symmetry": "Ag", "relative_intensity": null, "raman_active": true, "kinetic_energy": "Ca 40%, In 35%, O 25%"}, {"frequency_cm-1": 297, "symmetry": "Au", "relative_intensity": null, "raman_active": false, "kinetic_energy": "O 91%", "motion": "stretches In–O"}, {"frequency_cm-1": 300, "symmetry": "B2u (∥ b)", "relative_intensity": 100, "raman_active": false, "kinetic_energy": "O 88%", "motion": "stretches In–O"}, {"frequency_cm-1": 313, "symmetry": "B3u (∥ a)", "relative_intensity": 33, "raman_active": false, "kinetic_energy": "O 84%"}, {"frequency_cm-1": 321, "symmetry": "B1g", "relative_intensity": null, "raman_active": true, "kinetic_energy": "O 97%", "motion": "stretches In–O"}, {"frequency_cm-1": 321, "symmetry": "B3g", "relative_intensity": null, "raman_active": true, "kinetic_energy": "O 97%", "motion": "stretches In–O"}, {"frequency_cm-1": 322, "symmetry": "B1u (∥ c)", "relative_intensity": 77, "raman_active": false, "kinetic_energy": "O 74%, In 23%"}, {"frequency_cm-1": 327, "symmetry": "B3g", "relative_intensity": null, "raman_active": true, "kinetic_energy": "O 98%", "motion": "stretches In–O"}, {"frequency_cm-1": 329, "symmetry": "B1u (∥ c)", "relative_intensity": 2, "raman_active": false, "kinetic_energy": "O 82%, In 17%", "motion": "stretches In–O"}, {"frequency_cm-1": 330, "symmetry": "B3u (∥ a)", "relative_intensity": 44, "raman_active": false, "kinetic_energy": "O 87%", "motion": "stretches In–O"}, {"frequency_cm-1": 330, "symmetry": "B2u (∥ b)", "relative_intensity": 49, "raman_active": false, "kinetic_energy": "O 93%", "motion": "stretches In–O"}, {"frequency_cm-1": 331, "symmetry": "Ag", "relative_intensity": null, "raman_active": true, "kinetic_energy": "O 60%, In 32%"}, {"frequency_cm-1": 334, "symmetry": "B1g", "relative_intensity": null, "raman_active": true, "kinetic_energy": "O 98%", "motion": "stretches In–O"}, {"frequency_cm-1": 338, "symmetry": "Au", "relative_intensity": null, "raman_active": false, "kinetic_energy": "O 94%", "motion": "stretches In–O"}, {"frequency_cm-1": 357, "symmetry": "B1g", "relative_intensity": null, "raman_active": true, "kinetic_energy": "O 93%", "motion": "stretches In–O"}, {"frequency_cm-1": 361, "symmetry": "Ag", "relative_intensity": null, "raman_active": true, "kinetic_energy": "O 96%", "motion": "stretches In–O"}, {"frequency_cm-1": 362, "symmetry": "B2g", "relative_intensity": null, "raman_active": true, "kinetic_energy": "O 94%", "motion": "stretches In–O"}, {"frequency_cm-1": 368, "symmetry": "B3g", "relative_intensity": null, "raman_active": true, "kinetic_energy": "O 95%", "motion": "stretches In–O"}, {"frequency_cm-1": 385, "symmetry": "B2g", "relative_intensity": null, "raman_active": true, "kinetic_energy": "O 95%", "motion": "stretches In–O"}, {"frequency_cm-1": 396, "symmetry": "Ag", "relative_intensity": null, "raman_active": true, "kinetic_energy": "O 92%", "motion": "stretches In–O"}, {"frequency_cm-1": 417, "symmetry": "B3u (∥ a)", "relative_intensity": 4, "raman_active": false, "kinetic_energy": "O 88%", "motion": "stretches In–O"}, {"frequency_cm-1": 418, "symmetry": "B1u (∥ c)", "relative_intensity": 2, "raman_active": false, "kinetic_energy": "O 91%", "motion": "stretches In–O"}, {"frequency_cm-1": 419, "symmetry": "B2g", "relative_intensity": null, "raman_active": true, "kinetic_energy": "O 92%"}, {"frequency_cm-1": 450, "symmetry": "Ag", "relative_intensity": null, "raman_active": true, "kinetic_energy": "O 96%", "motion": "stretches In–O"}, {"frequency_cm-1": 457, "symmetry": "Au", "relative_intensity": null, "raman_active": false, "kinetic_energy": "O 92%", "motion": "stretches In–O"}, {"frequency_cm-1": 458, "symmetry": "B1u (∥ c)", "relative_intensity": 39, "raman_active": false, "kinetic_energy": "O 95%", "motion": "stretches In–O"}, {"frequency_cm-1": 459, "symmetry": "B3u (∥ a)", "relative_intensity": 26, "raman_active": false, "kinetic_energy": "O 97%", "motion": "stretches In–O"}, {"frequency_cm-1": 460, "symmetry": "B2u (∥ b)", "relative_intensity": 19, "raman_active": false, "kinetic_energy": "O 93%", "motion": "stretches In–O"}, {"frequency_cm-1": 463, "symmetry": "B3g", "relative_intensity": null, "raman_active": true, "kinetic_energy": "O 92%", "motion": "stretches In–O"}, {"frequency_cm-1": 466, "symmetry": "B1g", "relative_intensity": null, "raman_active": true, "kinetic_energy": "O 93%", "motion": "stretches In–O"}, {"frequency_cm-1": 487, "symmetry": "B2g", "relative_intensity": null, "raman_active": true, "kinetic_energy": "O 95%", "motion": "stretches In–O"}, {"frequency_cm-1": 488, "symmetry": "Ag", "relative_intensity": null, "raman_active": true, "kinetic_energy": "O 99%", "motion": "stretches In–O"}, {"frequency_cm-1": 497, "symmetry": "B3u (∥ a)", "relative_intensity": 1, "raman_active": false, "kinetic_energy": "O 93%", "motion": "stretches In–O"}, {"frequency_cm-1": 504, "symmetry": "B1u (∥ c)", "relative_intensity": 1, "raman_active": false, "kinetic_energy": "O 92%", "motion": "stretches In–O"}, {"frequency_cm-1": 533, "symmetry": "Ag", "relative_intensity": null, "raman_active": true, "kinetic_energy": "O 99%", "motion": "stretches In–O"}, {"frequency_cm-1": 535, "symmetry": "B2g", "relative_intensity": null, "raman_active": true, "kinetic_energy": "O 96%", "motion": "stretches In–O"}, {"frequency_cm-1": 552, "symmetry": "B1u (∥ c)", "relative_intensity": 1, "raman_active": false, "kinetic_energy": "O 94%", "motion": "stretches In–O"}, {"frequency_cm-1": 562, "symmetry": "B3u (∥ a)", "relative_intensity": 0, "raman_active": false, "kinetic_energy": "O 86%", "motion": "stretches In–O"}, {"frequency_cm-1": 565, "symmetry": "B2g", "relative_intensity": null, "raman_active": true, "kinetic_energy": "O 91%", "motion": "stretches In–O"}, {"frequency_cm-1": 621, "symmetry": "B3u (∥ a)", "relative_intensity": 0, "raman_active": false, "kinetic_energy": "O 99%", "motion": "stretches In–O"}, {"frequency_cm-1": 625, "symmetry": "B1u (∥ c)", "relative_intensity": 11, "raman_active": false, "kinetic_energy": "O 97%", "motion": "stretches In–O"}, {"frequency_cm-1": 640, "symmetry": "Ag", "relative_intensity": null, "raman_active": true, "kinetic_energy": "O 96%", "motion": "stretches In–O"}, {"frequency_cm-1": 656, "symmetry": "B2g", "relative_intensity": null, "raman_active": true, "kinetic_energy": "O 93%", "motion": "stretches In–O"}]}, "ground_state": {"method": "r²SCAN", "program": "dft", "energy_above_hull_meV_per_atom": 0, "magnetic_order": "none"}, "notes_on_the_results": {"notes": ["The Born charges, as means over directions and each element's atoms, are 2.49 for Ca, 3.24 for In and −2.24 for O. A line's dipole needn't follow from the mean Born charges, since their principal values run from −2.70 to −1.84 for O."]}, "run_times": {"this_property": ["r²SCAN DFPT Γ-point phonons, permittivity and Born charges with their ground state (28 atoms, 60 k-points, further k-points of its own for the field's response): 2.8 min on 16 vCPUs (Intel Xeon)."]}}